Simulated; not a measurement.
{"formula": "V2O5", "space_group": "P2_1/c", "property": "spin–orbit splittings at the band edges", "method": {"name": "r²SCAN with spin–orbit coupling", "program": "dft", "known_error": "In our tests on 11 semiconductors with no atom heavier than tellurium, r²SCAN's split-off energies were typically 5% under the measured ones (in Carrier and Wei, arXiv:cond-mat/0403409), while its gaps are usually too narrow, and its spin splittings have had only one test against measurement (Sakano et al., arXiv:1205.3005)."}, "notes": ["The bands, and so the gap, were made self-consistent with spin–orbit coupling, with no atom moved.", "The crystal has an inversion, which with time reversal keeps every level twofold, so no band's spins are split.", "Coordinates of k are in the reciprocal axes of the conventional cell.", "The remaining notes are on the crystal's structure and ground state.", "In our tests on thirteen oxides of pentavalent V, the gap in r²SCAN was from 13% narrower than the measured one to 30% wider, and more often wider."], "caution": "The crystal's structure or ground state is in some doubt; see the notes after the results.", "structure": {"cell": {"a": 9.756, "b": 5.182, "c": 7.327, "beta": 112.77}, "sites": [["V", "4e", 0.1111, 0.041, 0.2915], ["V", "4e", 0.3798, 0.7073, 0.2112], ["O", "4e", 0.0444, 0.1425, 0.7226], ["O", "4e", 0.1828, 0.5704, 0.6378], ["O", "4e", 0.2398, 0.479, 1.0226], ["O", "4e", 0.3621, -0.1183, 0.9107], ["O", "4e", 0.4727, 0.479, 0.7888]], "relaxed_in": "r²SCAN+rVV10", "starting_structure": "a calculated one from the Materials Project"}, "values": {"r²SCAN_gap_without_the_coupling_eV": 2.08, "r²SCAN_gap_with_the_coupling_eV": 2.08, "valence_top_at": "zone-boundary point k = (0.5, 0.5, −0.5)", "conduction_bottom_at": "zone-boundary point k = (0.5, 0, 0)", "valence_spin_splitting_meV": 0, "valence_spin_splitting_coefficient_α_eV_Å": 0, "conduction_spin_splitting_meV": 0, "conduction_spin_splitting_coefficient_α_eV_Å": 0}, "measured": ["Measured on V2O5 (Pmmn): band gap 2.34 eV.", "Measured on V2O5 (Pmmn): band gap 2.2 eV.", "Measured on V2O5 (Pmmn): band gap 2.1 eV."], "ground_state": {"method": "r²SCAN+rVV10", "program": "dft", "energy_above_hull_meV_per_atom": 39, "magnetic_order": "none"}, "notes_on_the_results": {"notes": ["Without the coupling, neither edge is a threefold level that lies clear of the other bands, so no split-off energy is given.", "The remaining notes are on the crystal's structure and ground state.", "The crystal's relaxation moved far from the starting structure.", "The crystal's strongest bonds, judged by their lengths, formed layers before its relaxation, and now form a three-dimensional network.", "The crystal lies 39 meV per atom above another structure of this formula, one from our own calculations in space group P4/n.", "Another structure of this formula, a measured one (COD 2020756) in space group Pmmn, lies 26 meV per atom below the crystal."]}, "run_times": {"this_property": ["r²SCAN single point (28 atoms, 36 k-points): 13 s on 4 vCPUs (AMD EPYC).", "r²SCAN single point (28 atoms, 120 k-points): 13 s on 16 vCPUs (AMD EPYC).", "r²SCAN single point with band energies, 3 runs (28 atoms, 36 k-points): from 8 s (bands at 40 k-points) to 16 s (bands at 54 k-points) on 16 vCPUs (AMD EPYC), summing to 39 s.", "r²SCAN+SOC single point with band energies (28 atoms, 36 k-points, with a search for the band edges over many further k-points): 29 s on 16 vCPUs (AMD EPYC).", "Together these used 22 vCPU-minutes."]}}